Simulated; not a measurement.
{"formula": "La2PdPt", "space_group": "R-3m", "property": "plasma frequency and Fermi velocity", "method": {"name": "r²SCAN", "program": "The DFT code and BoltzTraP2 26.3.1", "known_error": "In our tests on 28 metals, its plasma frequencies missed the measured ones by 13% in the median and were mostly too high, most of all in the magnets Fe and FeSn, at 1.7 and 2.6 times the measured."}, "notes": ["BoltzTraP2 interpolated the bands from 4336 irreducible k-points. The sums over the Fermi surface are at 300 K, without spin–orbit coupling. The plasma frequency is Drude's, unscreened. All electrons are taken to have one mean free path λ, which isn't calculated. Correlations that make electrons heavier are left out."], "caution": "The crystal's structure or ground state is in some doubt; see the notes after the results.", "values": {"plasma_frequency_eV": 4.61, "rms_fermi_velocity_1e5_m_per_s": 6.32, "resistivity_times_mean_free_path_1e-16_ohm_m2": 15.5, "lowest_plasma_frequency_eV": 4.59, "highest_plasma_frequency_eV": 4.62, "resistivity_times_mean_free_path_along_best_axis_1e-16_ohm_m2": 15.3, "resistivity_times_mean_free_path_along_worst_axis_1e-16_ohm_m2": 15.5}, "structure": {"cell": {"a": 4.256, "c": 20.828}, "sites": [["La", "6c", 0, 0, 0.2482], ["Pd", "3a", 0, 0, 0], ["Pt", "3b", 0, 0, 0.5]], "relaxed_in": "r²SCAN", "starting_structure": "a calculated one from the Alexandria database"}, "ground_state": {"method": "r²SCAN", "program": "dft", "energy_above_hull_meV_per_atom": 51, "magnetic_order": "none"}, "notes_on_the_results": {"notes": ["The plasma frequency is 4.62 eV in the ab plane and 4.59 along c, with a root mean square of 4.61. On their own k-mesh, these sums have 0.55 states per eV and atom at the Fermi level.", "The resistivity times λ is 15.5 × 10⁻¹⁶ Ω m² in the ab plane and 15.3 along c, with a harmonic mean of 15.5.", "The remaining notes are on the crystal's structure and ground state.", "The crystal lies 51 meV per atom above another structure of this formula, one from Alexandria in space group P2_1/m."]}, "run_times": {"this_property": ["r²SCAN single point with band energies, 6 runs (4 atoms, 500 k-points): from 18 s (bands at 98 k-points) to 27 s (bands at 320 k-points) on 4 vCPUs (Intel Xeon), summing to 2.4 min.", "r²SCAN single point with band energies, 4 runs (4 atoms, 500 k-points): from 12 s (bands at 512 k-points) to 32 s (bands at 2,168 k-points) on 16 vCPUs (Intel Xeon), summing to 81 s.", "BoltzTraP2, band interpolation and Boltzmann transport, 4 runs (4 atoms, 3 bands): from 7 s (98 irreducible k-points) to 15 s (1,513 irreducible k-points) on 4 vCPUs (Intel Xeon), summing to 36 s.", "BoltzTraP2, band interpolation and Boltzmann transport (4 atoms, 3 bands, 4,336 irreducible k-points): 69 s on 32 vCPUs (Intel Xeon).", "Together these used 70 vCPU-minutes."]}}